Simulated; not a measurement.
{"formula": "SrLaInO4", "space_group": "Pca2_1", "property": "point defect", "of": {"defect": "La on In's site"}, "method": {"name": "HSE06 supercell at one k-point, with the atoms held where r²SCAN left them after a search in PBEsol, and corrected for its size", "program": "VASP 6.6.1, with our DFT code for the band gap and the permittivities, and pydefect 0.10.1 for the correction"}, "notes": ["Charges from +2 to −2 were calculated, in a supercell of 112 atoms whose images lie 11.9 Å apart. There, at one mean-value k-point, away from Γ, VASP relaxed 17 defect structures with PBEsol, and then, with r²SCAN, the best at each charge that the defect held. A relaxation stops, often at its first step in the second functional, once it is predicted to gain under 4 meV more in the first or 8 meV in the second, and that gain is counted. One that runs out of steps may have up to 50 meV left. The size correction (after Kumagai and Oba) uses a static permittivity of 17.6 to 17.9 by axis.", "An electron that might trap itself beside it wasn't sought.", "The remaining notes are on the crystal's structure and ground state.", "The gap in r²SCAN is typically 20 to 30% too narrow, by our tests."], "caution": "Some of these results are doubtful; see the notes after them.", "structure": {"cell": {"a": 12.557, "b": 5.945, "c": 5.86}, "sites": [["Sr", "4a", 0.1477, 0.2067, 0], ["La", "4a", 0.146, 0.6932, 0.4808], ["In", "4a", 0.0005, 0.2461, 0.4895], ["O", "4a", 0.0281, 0.46, 0.7804], ["O", "4a", 0.0324, 0.9511, 0.69], ["O", "4a", 0.1696, 0.3008, 0.4138], ["O", "4a", 0.1744, 0.7756, 0.0823]], "relaxed_in": "r²SCAN", "starting_structure": "a calculated one from the Materials Project"}, "values": {"stable_charges": null, "transition_levels": null}, "ground_state": {"method": "r²SCAN", "program": "our DFT code", "energy_above_hull_meV_per_atom": 35, "magnetic_order": "none"}, "notes_on_the_results": {"notes": ["VASP then ran HSE06 on two of the defect's structures and on the perfect cell, with the atoms held. Those are the states that were stable in r²SCAN or might become so, with any other spin that lay lowest in PBEsol but that neither of the two could hold, and the hybrid hasn't tested any other charge. The valence-band top is the perfect cell's highest level, moved by r²SCAN's step from its k-point to the true top, and the gap of 4.3 eV is HSE06's by our DFT code.", "Its levels in HSE06 aren't settled, since the study in r²SCAN, with self-interaction taken out, traps a hole on it, and the hybrid binds it less than that study does, and by under 0.6 eV if at all, on a structure from that study.", "Counting from the valence-band top, the study from r²SCAN's energies, in the same gap, has (+1/0) at 0.60 eV. That study's energy at a charge of +1 isn't plain r²SCAN's, whose self-interaction tends to spread a carrier. The trapped hole's energy is taken from its orbital, as calculated in the same structure without that carrier. Not all of that study's levels are settled.", "These further numbers aren't settled. By HSE06's own states, at +1 and 0, (+1/0) lies 0.17 eV above the valence-band top."], "on_the_method": {"known_error": "This sort of defect wasn't checked systematically, but donors' levels deeper than 0.1 eV were 0.3 eV from measured ones on average, and anion vacancies' 0.5 eV."}}, "run_times": {"this_property": ["Our DFT code, r²SCAN single point (28 atoms, 24 k-points): 27 s on 4 vCPUs (Intel Xeon 6975P-C).", "Our DFT code, HSE06 single point with band energies (28 atoms, 18 k-points, bands at 1 k-point): 2.5 min on 16 vCPUs (AMD EPYC).", "Our DFT code, r²SCAN single point with band energies (28 atoms, 75 k-points, bands at 4 k-points): 16 s on 4 vCPUs (AMD EPYC 9R05).", "Our DFT code, r²SCAN DFPT Γ-point phonons, permittivity and Born charges with their ground state (28 atoms, 24 k-points, further k-points of its own for the field's response): 7.1 min on 4 vCPUs (Intel Xeon 6975P-C).", "pydefect, finite-size charge corrections, 25 runs: 2 to 8 s each on 4 vCPUs, summing to 81 s.", "Its runs, timed or not, include those on the perfect crystal, and the semilocal search for the defect's structures."]}}